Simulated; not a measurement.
{"material": "amorphous Ge₈Se₆₀Te₃₂", "nominal_atomic_percent": {"Ge": 8.0, "Se": 60.0, "Te": 32.0}, "how_its_cells_were_made": "A learned potential (a NEP) cooled 6 melts of about 100 atoms (starting temperature 1200 K) at 0.7 K/ps, under 0.3 GPa, and another, PET-MAD, annealed them. VASP, in r²SCAN+rVV10 without spin, then relaxed each glass's atoms and volume at 0 K. The melts were cooled under a load, which was chosen to bring six trial glasses near their measured densities. So fast a quench leaves more disorder than a real glass has, and the composition may really crystallise or unmix.", "cells": 5, "density": {"method": "The volume that VASP's r²SCAN+rVV10 gave after the learned potential's quench.", "known_error": "It was about 4% under the measured density in 32 chalcogenide glasses and films.", "g_per_cm3": 4.86}, "thermal_conductivity": {"method": "Calculated by the harmonic theory of Allen and Feldman, in r²SCAN+rVV10 without spin, by our plane-wave PAW DFT code. That relaxed each cell's atoms again at its volume, to 0.003 eV/Å, and found its force constants by perturbation theory, at 300 eV and Γ. They were interpolated to 4×4×4 wavevectors, with the long-ranged forces of the Born charges. Those forces are left out in cells 3, 4 and 5, and the levels there are smeared by 0.05 eV. A mode's diffusivity sums its couplings to the others by the heat flux, and we gave that sum's delta function a Gaussian's standard deviation of 0.31 to 0.32 meV, which is four spacings of the lower half of the modes. The modes have Bose–Einstein statistics, and the structure is frozen at every temperature. Anharmonicity, the long free paths of sound waves, any electrons' heat and a film's interfaces are left out.", "known_error": "It usually reads low, and it failed its check on changes. For about 35 chalcogenide glasses and films at room temperature, it gave a median of about 0.75 of the measured value, and 0.6 to 1.15 for eight in ten. Most bulk selenides read about 0.7, as did Ge₂Sb₂Te₅, the best-measured film, while one laboratory's films and two Te-rich glasses mostly read high. It followed the changes among bulk Ge–Ga–Se glasses, but among like tellurides it did worse than assuming none. Other temperatures are unchecked, and many such glasses soften or crystallise below 600 K.", "numerical_tests": "In tests on about ten chalcogenide cells, another k-point moved the value at 300 K by up to 4%, and the recommended 500 eV by about 1% at most. Leaving out the Born charges' forces lowered it by 2 to 6%. VASP's force constants, with our own sum, gave 7% more in one cell. Twice the atoms moved GeSe₂'s by −1 ± 3%.", "cautions": ["Some of these results are doubtful; see the notes after them."], "at_300_k_w_per_m_k": 0.135, "its_standard_error_over_the_cells": 0.004, "by_cell_at_300_k_w_per_m_k": {"1": 0.143, "2": 0.138, "3": 0.125, "4": 0.127, "5": 0.143}, "thermal_diffusivity_at_300_k_mm2_per_s": 0.109, "by_temperature_w_per_m_k": {"100 K": 0.127, "150 K": 0.132, "200 K": 0.134, "250 K": 0.135, "300 K": 0.135, "400 K": 0.136, "500 K": 0.136, "600 K": 0.136}, "notes_on_the_results": {"cautions": ["In cell 5, some interpolated modes away from Γ are imaginary, and are left out.", "Cell 5: Its response to a field was very uneven, or off by over 10% by the program's estimate, so it was run again without the field."]}}, "minimum_thermal_conductivity": {"method": "Cahill and Pohl's formula, for comparison, with the speeds of sound from Voigt's averages of VASP's r²SCAN+rVV10 elastic constants. For those a learned potential proposed how the ions follow a strain.", "known_error": "It reads high. For about 35 chalcogenides, the value at 300 K was a median 1.3 times the measured one, and 1.1 to 2.1 for eight in ten. Such cells' Young's moduli average about 14% under the measured ones, so the speeds are probably a little low.", "longitudinal_and_transverse_speeds_km_per_s": [2.12, 1.12], "at_300_k_w_per_m_k": 0.24, "at_high_temperature_w_per_m_k": 0.24}, "thermodynamics": {"method": "Our harmonic sums over the same r²SCAN+rVV10 modes of our DFT code, at constant volume.", "known_error": "They weren't checked against measurements. They leave out anharmonicity, expansion, the glass transition and the configurational entropy.", "heat_capacity_j_per_g_k": {"100 K": 0.202, "150 K": 0.231, "200 K": 0.244, "250 K": 0.251, "300 K": 0.255, "400 K": 0.259, "500 K": 0.261, "600 K": 0.263}, "vibrational_entropy_at_300_k_j_per_k_and_mole_of_atoms": 45.9, "zero_point_energy_mev_per_atom": 22.3}, "vibrations": {"method": "Our sums over the same harmonic r²SCAN+rVV10 modes and Allen–Feldman diffusivities of our DFT code, with the cells pooled. A participation ratio is 1 where all atoms share a mode's energy equally.", "known_error": "They weren't checked against measurements. In four cells of various glasses, VASP's wavenumbers agreed within about 5 cm⁻¹ (root mean square). So small a cell describes the lowest band poorly, and overstates a localised mode's participation ratio.", "columns": ["per cent of the modes", "their mean diffusivity in mm²/s", "per cent of the conductivity at 300 K", "their mean participation ratio at Γ", "per cent of the infrared intensity at Γ, by the Born charges of cells 1 and 2"], "by_wavenumber_per_cm": {"0 to 20": [3.9, 0.403, 14.8, 0.41, 0.8], "20 to 40": [11.8, 0.253, 28.6, 0.46, 3.4], "40 to 60": [13.4, 0.177, 22.4, 0.46, 4.8], "60 to 80": [12.2, 0.13, 15.0, 0.42, 5.9], "80 to 100": [11.1, 0.093, 9.8, 0.37, 7.6], "100 to 120": [8.4, 0.061, 4.8, 0.28, 10.6], "120 to 140": [4.3, 0.032, 1.3, 0.14, 7.2], "140 to 160": [2.8, 0.016, 0.4, 0.07, 6.4], "160 to 180": [4.7, 0.016, 0.7, 0.1, 7.8], "180 to 200": [6.4, 0.016, 0.9, 0.1, 7.1], "200 to 220": [5.4, 0.011, 0.5, 0.07, 6.1], "220 to 240": [4.4, 0.007, 0.3, 0.06, 5.5], "240 to 260": [4.3, 0.007, 0.3, 0.06, 9.3], "260 to 280": [4.0, 0.006, 0.2, 0.06, 8.5], "280 to 300": [2.2, 0.006, 0.1, 0.05, 6.8], "300 to 320": [0.6, 0.002, 0.0, 0.04, 2.1]}}, "notes_on_the_results": {"remarks": ["One melt gave no relaxation. The relaxation stalled."]}, "run_times": ["r²SCAN+rVV10 relaxation, perturbation theory with a field and Allen–Feldman sums in our DFT code, 3 runs (100 atoms): 1,347 to 3,184 s each on 16 vCPUs (AMD EPYC).", "r²SCAN+rVV10 relaxation, perturbation theory and Allen–Feldman sums in our DFT code, 3 runs (100 atoms): 1,043 to 2,945 s each on 16 vCPUs (AMD EPYC)."]}